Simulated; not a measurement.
{"formula": "PuRuSb", "space_group": "P-62m", "property": "Mössbauer parameters", "of": {"nucleus": "121Sb"}, "method": {"name": "r²SCAN", "program": "dft", "known_error": "In our tests its isomer shifts missed 16 measured ones by 0.5 mm/s on average, and its quadrupole couplings missed 83 measured ones of various elements, three of them Sb's, by 10% in the median."}, "notes": ["The parameters are for atoms at rest. Velocities are for the γ ray of 37.13 keV. The coupling is eQVzz, for the ground level's tabulated quadrupole moment Q of −543 mb (Stone, IAEA, INDC(NDS)-0833, 2021).", "The hyperfine field rests on the calculated magnetic order, leaves out its orbital and dipolar parts, and isn't given as a value. At Sb in Pd₂MnSb it was 15% too large (Phys. Rev. C 13, OSTI 7362589).", "The isomer shift is against InSb, from the density at the nucleus by a straight line that is fitted to the measured shifts of 16 sites. In our tests that line put InSb itself at +0.47 mm/s, and not at zero. How well it ranks similar crystals hasn't been tested.", "Spin–orbit coupling is left out, which can move the gradients at and beside Pu and Sb. In our tests it moved some heavy elements' by next to nothing, and Bi's in Bi₂Se₃ by over half.", "The gradients are those of the magnetic state, whose order, uneven filling of the orbitals or slight distortion can give a site a gradient or an asymmetry that the structure's symmetry forbids.", "A range runs over a site's atoms, which the magnetic state makes differ.", "The remaining notes are on the crystal's structure and ground state.", "A partly filled 5f shell has several states in r²SCAN, and a calculation can end in one that is up to 0.1 eV per atom above the lowest, with another gap and another ranking of the magnetic orders. In our tests, r²SCAN's volumes for metals with moments on plutonium ran from 6% too small to 10% too large.", "The ground state's moments on plutonium are the spins alone, without the orbital moments that spin–orbit coupling brings. The real moments on plutonium, and their order, may be quite different, and in many such metals they vanish.", "DFT can miss strong correlation in the 5f bands of plutonium, so the real states at the Fermi level may be quite different.", "The magnetic orders were compared without spin–orbit coupling, which is strong on Ru, and can change which is lowest.", "r²SCAN can give a metal moments that are too large, or that the real one lacks, and can choose the wrong order."], "caution": "The crystal's structure or ground state is in some doubt; see the notes after the results.", "structure": {"cell": {"a": 7.454, "c": 3.963}, "sites": [["Pu", "3f", 0.4071, 0, 0], ["Ru", "1a", 0, 0, 0], ["Ru", "2d", "1/3", "2/3", 0.5], ["Sb", "3g", 0.7411, 0, 0.5]], "relaxed_in": "r²SCAN", "starting_structure": "a guess, made by putting other elements into another crystal's structure, and relaxing or resizing it with learned potentials"}, "values": {"sites": {"Sb": {"isomer_shift_mm_per_s": {"from": 1.59, "to": 1.66}, "quadrupole_coupling_mm_per_s": {"from": -3.51, "to": -3.37}, "Vzz_1e21_V_per_m2": {"from": 7.68, "to": 8.0}, "asymmetry": {"from": 0.18, "to": 0.54}, "Vzz_axis": "at right angles to c", "contact_hyperfine_field_T": null}}}, "ground_state": {"method": "r²SCAN", "program": "dft", "energy_above_hull_meV_per_atom": 86, "magnetic_order": "ferrimagnetic"}, "notes_on_the_results": {"notes": ["At Sb the calculation gives a contact hyperfine field of −27.2 T, counted as positive along the crystal's net spin moment.", "By Löwdin's projections, Sb's valence shell holds 1.36 s and 3.24 p electrons, of which the p orbital along the axis of Vzz holds 1.03 electrons, and the two across it 1.11 each on average. These counts move charge from anions to cations, so they compare only between sites with like neighbours, and to about 0.03 electron. In our tests an imbalance of under 0.2 electron followed the gradient poorly. In a few test crystals an s electron was worth about −19 mm/s of shift, and a p electron +1.", "The remaining notes are on the crystal's structure and ground state.", "A distortion to a lower symmetry strains the crystal by up to 0.5% and shifts atoms by up to 0.02 Å, which is averaged out in the structure that is given.", "Spin–orbit coupling takes the ground state's density of states at the Fermi level from 0.83 to 1.06 per eV per atom. So large a change may come from a sharp peak, and is then unreliable."]}, "run_times": {"this_property": ["r²SCAN single point with electric field gradients, 2 runs (18 atoms, spin-polarised): 11 min (245 k-points) and 12 min (576 k-points) on 16 vCPUs (Intel Xeon).", "r²SCAN single point (18 atoms, 384 k-points, spin-polarised): 14 min on 16 vCPUs (Intel Xeon).", "Together these used 9.8 vCPU-hours."]}}